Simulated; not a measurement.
{"step": "SiH2F2* → SiHF2* + H*", "face": "Mo₃Si(110)", "about": "Part of a network of reactions for the thermal atomic layer deposition of Mo3Si on itself. The slab was cut from the crystal at rev-vdW-DF2's lattice (a = 4.891 Å), and is 6.7 Å thick, with its lowest 44% of atoms held and Si outermost. In rev-vdW-DF2 it had the lowest surface energy of 15 endings of 5 low-index faces that aren't polar, each in its smallest cell, at chemical potentials midway between those of the film's equilibria with its two neighbouring solids. In rev-vdW-DF2's tests of this slab with Cl, CO and an adatom, a finer k-mesh than the energies' moved an energy of adsorption by up to 0.008 eV (0.5%), a wider cell (where the site was the same) by 0.005 eV (0.3%), and more held layers by 0.05 eV (3.1%), where the percentages are of those energies' mean size.", "method": "Plane-wave PAW DFT in our DFT code. rev-vdW-DF2 made the structures and vibrations, from starts that learned potentials proposed, and r²SCAN+rVV10, optB88-vdW and RPBE are single points on those structures. optB88-vdW is close kin to rev-vdW-DF2, so their agreement shows little, and RPBE has no dispersion, so it binds large fragments too weakly. A star marks what is adsorbed. Each fragment is alone in its cell on a clean face, where a film that grows is crowded and rough. Energies are electronic, with no zero-point energy unless they say so. The slab is Mo48Si24, with its lowest 32 atoms held, in a cell of 1.35 nm² by 22.5 Å, with a dipole correction. Its k-mesh is 2×2 shifted for structures and 3×3 shifted for energies, which are extrapolated from a Gaussian smearing of 0.2 eV. Each energy had a search for lower electronic states. rev-vdW-DF2's also tested for a magnet, and the other methods have spin only where it found one. Wavenumbers are with the slab held still, so by the reduced mass the stretch of a bond to one of its atoms is too low, by up to about half where that atom is much the lighter. Reactants and products are each at their lowest found, and apart, from runs that aren't among those timed here. For a metal complex that any cycle doses, a whole silane, H2, O2, O3 and N2O, that is only among the forms in which it lands from the gas. Free molecules and solids were relaxed in rev-vdW-DF2 too, in cells and meshes of their own, and each method has one cutoff for them and the slab. Atoms count as bonded within 1.22 times the sum of their covalent radii plus 0.1 Å, and hollows of different stacking aren't told apart.", "search": "The learned potential PET-MAD began 18 scans and 40 guesses with the bonds half made, and refined the lowest, which it also tried at 24 other places. Another learned potential climbed from 32 copies of the lowest tops. DFT tried 2 of the lowest paths, and a lower one may exist. Moves between sites and conformers are taken to be faster than the step. One calculator jumped between all these structures, which is the likely cause of any warning on its trajectory's energy.", "known_errors": ["Against 15 barriers of small molecules on Ru, Rh, Ir and NiAl, derived from measurements (three are those of functionals that match molecular beams, one of them RPBE), the mean absolute error was 0.41 eV (46% of the mean size) in rev-vdW-DF2, 0.50 (55%) in r²SCAN+rVV10, 0.35 (39%) in optB88-vdW and 0.16 (18%) in RPBE. On average rev-vdW-DF2 put the 7 from the gas 0.56 eV (77%) too low, the 5 splittings on the surface 0.29 eV (31%) too low and the 3 recombinations 0.28 eV (22%) too high. In rev-vdW-DF2, 29 differences between them of over 0.2 eV (0.87 on average) were 58% off, and 86% had the right sign. So rev-vdW-DF2 missed our pass mark (0.2 eV and 25%, with differences under 50% off and 85% right in sign). RPBE met it. Trends between faces are barely tested. No measured case had a halogen, a precursor or a large ligand, or was on Mo or a silicide.", "A random 162 steps were searched again on PET-MAD alone, about three times as hard and from another seed. In rev-vdW-DF2 its top was over 0.1 eV lower (about 14% of a typical barrier) in 24, and that much higher in 11. Only 10 of the lower ones were converged saddles that lead to the products, and those were at most 0.5 eV lower.", "As a test of the program alone, VASP made r²SCAN+rVV10 single points on the same structures for 1099 steps of smaller fragments without spin. Its barriers differed from our DFT code's by a mean 0.004 eV (0.6% of their mean size), and by at most 0.03."], "outcome": "In DFT a rough band between a minimum of the reactants and one of the products showed no saddle above both, so the top is the highest minimum on it.", "top_above_the_reactants_eV": {"rev-vdW-DF2": 0.22, "r²SCAN+rVV10": 0.28, "optB88-vdW": 0.22, "RPBE": 0.22, "range": "0.06 eV, 26% of their mean size (0.06 eV without RPBE)"}, "top_above_the_free_molecule_eV": {"rev-vdW-DF2": -1.24, "r²SCAN+rVV10": -1.37, "optB88-vdW": -1.12, "RPBE": -0.65, "range": "0.72 eV, 66% of their mean size (0.25 eV without RPBE)", "signs": "agree"}, "reaction_energy_eV": {"rev-vdW-DF2": 0.36, "r²SCAN+rVV10": 0.45, "optB88-vdW": 0.38, "RPBE": 0.39, "range": "0.09 eV, 23% of their mean size (0.09 eV without RPBE)", "signs": "agree"}, "rates": {"about": "By transition-state theory, at kT/h over the highest in free energy of the top and the two sides, with no tunnelling, diffusion or count of equivalent paths. Where two fragments meet, a constant is per site, and is to be multiplied by both coverages. The adsorbate's atoms vibrate harmonically on a rigid slab, with imaginary modes and those under 50 cm⁻¹ raised to that, which understates the entropy of what is loosely bound.", "°C": [200, 300, 400], "forward": {"rev-vdW-DF2_zero_point_change_to_the_top_eV": -0.05, "rev-vdW-DF2_prefactor_over_the_top_at_300_°C_per_s": "2.0e+13", "log10_rate_constant_per_s": {"rev-vdW-DF2": [9.5, 10.2, 10.8], "r²SCAN+rVV10": [8.6, 9.5, 10.1], "optB88-vdW": [9.4, 10.1, 10.7], "RPBE": [9.2, 10.0, 10.6], "range": [0.9, 0.7, 0.7], "range_without_RPBE": [0.9, 0.7, 0.7]}}, "backward": "In every method its free energy only falls, so it's at the theory's ceiling of kT/h, about 1e13 per s.", "from_the_gas": {"about": "Of an ideal gas that is trapped at every collision, and then either leaves or takes this step, on 15 sites a nm².", "collisions_per_site_and_s_at_10_Pa": [9800.0, 8900.0, 8200.0], "log10_chance_per_collision": {"rev-vdW-DF2": [0.0, 0.0, 0.0], "r²SCAN+rVV10": [0.0, 0.0, 0.0], "optB88-vdW": [0.0, 0.0, 0.0], "RPBE": [-0.1, -0.2, -0.5], "range": [0.1, 0.2, 0.5], "range_without_RPBE": [0.0, 0.0, 0.0]}}}, "in_rev-vdW-DF2": {"apart": {"SiH2F2*": "Si to 2 Mo and 2 Si; H to 1 Mo (×2)", "SiHF2*": "Si to 2 Mo and 2 Si; H to 1 Mo", "H*": "H to 3 Mo"}, "along_the_path": {"before": {"eV_against_the_top_on_the_structures_mesh": -0.23, "parting_Si2–H4_Å": 1.7, "bonded": "Si to 2 Mo and 2 Si; H to 1 Mo (×2)"}, "top": {"eV_against_the_top_on_the_structures_mesh": 0.0, "parting_Si2–H4_Å": 2.53, "bonded": "Si to 2 Mo and 2 Si; H to 1 Mo; H to 1 Mo and 1 Si"}, "after": {"eV_against_the_top_on_the_structures_mesh": 0.0, "parting_Si2–H4_Å": 2.53, "bonded": "Si to 2 Mo and 2 Si; H to 1 Mo; H to 1 Mo and 1 Si"}}, "at_the_top": {"bonds_to_the_slab_Å": {"Si2–Mo(s)": [2.49, 2.72], "Si2–Si(s)": [2.75, 2.76], "H3–Mo(s)": [1.83], "H4–Si(s)": [1.8], "H4–Mo(s)": [1.83]}, "own_bonds_Å": {"F1–Si2": 1.62, "Si2–H3": 1.69, "Si2–F5": 1.62}, "bader_charge_e": -0.75, "bader_charges_e": {"F1": -0.86, "Si2": 1.93, "H3": -0.56, "H4": -0.41, "F5": -0.85}, "work_function_eV": {"clean": 4.7, "with_it": 5.16}, "d_band_centre_of_the_bonded_atoms_when_clean_eV": -0.28, "largest_move_of_a_slab_atom_Å": 0.2, "wavenumbers_cm-1": "79 102 118 181 195 291 368 430 615 668 792 810 1228 1436 1522", "structure_Å": "F1 0.00 0.00 2.72; Si2 -0.09 1.25 1.69; H3 -1.75 1.18 1.41; H4 2.37 1.10 1.07; F5 -0.16 2.46 2.76; Mo(s) -1.79 1.12 -0.43; Mo(s) 1.29 1.36 -0.39; Si(s) -0.18 -0.88 -0.07; Si(s) -0.30 3.37 -0.05; Si(s) 3.68 0.47 0.01"}}, "notes": ["In rev-vdW-DF2, r²SCAN+rVV10, optB88-vdW, RPBE the top lies below the reactants or the products, so the barrier is only the rise to the higher of those."], "run_times": ["a search for a fragment's poses with the learned potential PET-MAD (77 atoms): 924 s on 16 vCPUs (AMD EPYC).", "a search for a step's saddles with the learned potential PET-MAD (77 atoms): 638 s on 16 vCPUs (AMD EPYC).", "rev-vdW-DF2 search for a saddle and its ends in our DFT code, with the learned potential PET-MAD choosing the steps (77 atoms): 1,234 s on 16 vCPUs (AMD EPYC).", "rev-vdW-DF2 relaxation of a slab in our DFT code (72 atoms): 31 s on 16 vCPUs (AMD EPYC).", "rev-vdW-DF2 single point on a slab in our DFT code, with a search for lower electronic states, 3 runs (72 to 77 atoms): 19 to 313 s each on 16 vCPUs (AMD EPYC).", "r²SCAN+rVV10 single point on a slab in our DFT code, with a search for lower electronic states, 2 runs (72 to 77 atoms): 95 to 153 s each on 16 vCPUs (AMD EPYC).", "optB88-vdW single point on a slab in our DFT code, with a search for lower electronic states, 2 runs (72 to 77 atoms): 30 to 66 s each on 16 vCPUs (AMD EPYC).", "RPBE single point on a slab in our DFT code, with a search for lower electronic states, 2 runs (72 to 77 atoms): 39 to 53 s each on 16 vCPUs (AMD EPYC).", "searches for saddles and their ends with a learned potential, and not DFT (77 atoms): 20 s on one shared H100.", "rev-vdW-DF2 force constants of an adsorbate by finite differences in our DFT code (77 atoms): 520 s on 16 vCPUs (AMD EPYC)."]}